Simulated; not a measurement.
{"material": "HfO2 with Y on 6.25% of the cation sites and compensating vacancies on 1.56% of the O sites, as a (001) film at -3% biaxial strain", "wanted": "its permittivity, stiffness and piezoelectric constants", "series": ["Fluorite oxides with 2 Y on cation sites and 1 anion vacancy, in a cell of 32 formula units, as a (001) film at -3% strain: the host changes", "HfO2 with 2 X on cation sites and 1 anion vacancy, in a cell of 32 formula units, as a (001) film at -3% strain: the element X changes", "HfO2 with 2 Y on cation sites and 1 anion vacancy, in a cell of 32 formula units, as a (001) film: the strain changes"], "method": "Plane-wave PAW DFT in our DFT code, at 0 K, in a neutral periodic cell of 32 formula units, Hf30Y2O63, with a smooth cutoff centred at 570 eV (510 in HSE06). Structures were searched with the learned potential PET-MAD, and relaxed on the forces of r²SCAN+rVV10. The cations are in one fixed quasi-random arrangement. Vacancies and guest anions are on the lowest sites that a search of each stress-free phase found. The search for the tetragonal phase leans against forms in which Hf and Zr lose their eighth bond, so such a form can lie lower. The film is a bulk cell with no surfaces, whose plane is held at this strain from the same composition's stress-free polar phase (positive is tensile). It can stretch and shear out of that plane. The other phases are clamped to that plane, each in the lowest of the orientations that fit it best. One that wasn't found may last in an orientation that fits less well. Values in r²SCAN, PBEsol and LDA are each relaxed again in that functional, on its own lattice. Gaps are between the last filled and the first empty level on four k-points that include Γ, after a search for lower electronic states, and HSE06's are on the r²SCAN+rVV10 structures. Optical permittivities and Born charges are by perturbation theory, on k-points that our DFT code refines. The ions' harmonic response, the stiffness and the Berry phases are by finite differences on the k-point (¼, ¼, ¼).", "definitions": "Permittivities are relative and at fixed strain, stiffnesses are at fixed field, and piezoelectric constants are the proper ones. All are those of one domain, with no part from moving walls, hopping defects or a change of phase. Axes 1, 2 and 3 are x, y and z, which lie along or near each cell's a, b and c. In the polar phase a is the long axis, and c points along the polarisation as counted from the fluorite structure. The tetragonal phase has a cell like the fluorite's, and its fourfold axis is that of its largest shift, which is usually a. d33f is along the normal of the film, with the plane across it clamped. A mean is a third of the trace. Stiffnesses are the slopes of the stress in the strained state, and C13 is that of σ3. The effective polar frequency is that at which one vibration with all the Born charges' strength would give the ions' part of the permittivity. The shifts are means along axis 3, for a field or a strain along it, and linearity is tested only there. Coordinations are Hoppe's effective ones.", "known_errors": ["Mean errors of r²SCAN+rVV10 against measurements at room temperature, with marks that were set beforehand: monoclinic and polar fluorites' static permittivity, 17% on 4 values (mark 25%); bulk yttria-stabilised zirconia's static permittivity, 21% on 4 values (mark 20%) and 44% on 1 change with doping, which misses; doped tetragonal and cubic films' static permittivity, 41% on 6 values (mark 25%), which misses; yttria-stabilised zirconia's optical permittivity, 9% on 1 value (mark 10%).", "For HfO2 and its alloys alone, the sizes were off by these amounts: static permittivity −31 to +145% (8 values).", "For ZrO2 and its alloys alone, the sizes were off by these amounts: static permittivity −11 to +27% (6 values); optical permittivity +9% (1 value).", "Laboratories differ by up to about half on these permittivities. Stiffnesses, piezoelectric constants, strained films and uncompensated vacancies weren't checked against measurements.", "Against denser k-meshes, in one or two doped cells, the semilocal permittivities, stiffnesses and e33 moved by 0.2% at most, and the shears' e by under 2%, but the one k-point splits tetragonal HfO2's two equal principal values by up to 6%.", "In 16 polar cells VASP, along our DFT code's patterns of shifts, differed on average by 2.9% in the ions' part of ε33, 3.7% in e33 and 0.6% in C33.", "In 3 doped hafnias, the standard deviation between two or three quasi-random arrangements was 0 to 2% in the monoclinic phase's mean static permittivity, 1 to 5% in the polar one's, 18 to 39% in the tetragonal one's and 7 to 43% in e33.", "In 5 doped zirconias, the standard deviation between two or three quasi-random arrangements was 0 to 1% in the monoclinic phase's mean static permittivity, 1 to 10% in the polar one's, 2 to 7% in the tetragonal one's and 3 to 32% in e33."], "doubts": ["Some of these results are doubtful; see the notes after them."], "phases": {"polar orthorhombic (Pca2₁)": {"mean_static_permittivity": {"r²SCAN+rVV10": 19.4, "r²SCAN": 19.8, "PBEsol": 20.6, "LDA": 19.9}, "static_permittivity_normal_to_the_film": {"r²SCAN+rVV10": 21.6, "r²SCAN": 21.9, "PBEsol": 22.5, "LDA": 21.7}, "static_permittivity_11_22_33": {"r²SCAN+rVV10": [17.0, 19.7, 21.6], "r²SCAN": [17.3, 20.2, 21.9], "PBEsol": [18.0, 21.3, 22.5], "LDA": [17.3, 20.6, 21.7]}, "mean_optical_permittivity": {"r²SCAN+rVV10": 4.7, "r²SCAN": 4.67, "PBEsol": 5.1, "LDA": 5.12}, "e33_C_per_m2": {"r²SCAN+rVV10": -0.58, "r²SCAN": -0.38, "PBEsol": -0.48, "LDA": -0.69}, "e31_C_per_m2": {"r²SCAN+rVV10": -0.47, "r²SCAN": -0.54, "PBEsol": -0.42, "LDA": -0.3}, "e32_C_per_m2": {"r²SCAN+rVV10": -1.61, "r²SCAN": -1.52, "PBEsol": -1.52, "LDA": -1.57}, "e15_C_per_m2": {"r²SCAN+rVV10": 0.08, "r²SCAN": 0.06, "PBEsol": 0.09, "LDA": 0.14}, "e24_C_per_m2": {"r²SCAN+rVV10": 0.81, "r²SCAN": 0.81, "PBEsol": 0.86, "LDA": 0.9}, "d33f_pm_per_V": {"r²SCAN+rVV10": -1.35, "r²SCAN": -0.88, "PBEsol": -1.16, "LDA": -1.58}, "C11_C22_C33_GPa": {"r²SCAN+rVV10": [476, 403, 441], "r²SCAN": [466, 406, 442], "PBEsol": [454, 387, 425], "LDA": [480, 403, 445]}, "C23_C13_C12_GPa": {"r²SCAN+rVV10": [161, 156, 222], "r²SCAN": [160, 150, 215], "PBEsol": [157, 153, 215], "LDA": [166, 168, 232]}, "C44_C55_C66_GPa": {"r²SCAN+rVV10": [97, 101, 148], "r²SCAN": [96, 98, 146], "PBEsol": [89, 94, 140], "LDA": [93, 100, 147]}, "gap_eV": {"r²SCAN+rVV10": 3.78, "r²SCAN": 3.87, "PBEsol": 3.36, "LDA": 3.31, "HSE06": 4.89}, "lattice_constants_A": {"r²SCAN+rVV10": [5.087, 4.883, 5.179], "r²SCAN": [5.103, 4.894, 5.192], "PBEsol": [5.084, 4.882, 5.179], "LDA": [5.038, 4.843, 5.139]}, "what_explains_them_in_r²SCAN+rVV10": {"angles_deg": [89.6, 89.9, 90.0], "volume_per_cation_site_A3": 32.16, "density_g_per_cm3": 10.552, "by_element": {"Y": {"coordination": 6.3, "bond_A": 2.229, "bader_charge_e": 2.23, "mean_born_charge_e": 4.0, "shift_against_O_pm_per_MV_per_cm": 0.99, "shift_against_O_pm_per_percent_of_strain": -1.23}, "Hf": {"coordination": 6.7, "bond_A": 2.105, "bader_charge_e": 2.72, "mean_born_charge_e": 5.18, "shift_against_O_pm_per_MV_per_cm": 0.67, "shift_against_O_pm_per_percent_of_strain": -0.61}, "O": {"coordination": 3.4, "bond_A": 2.108, "bader_charge_e": -1.36, "mean_born_charge_e": -2.59}}, "mean_stress_in_the_plane_GPa": -15.4, "anions'_mean_polar_shift_A": 0.29, "vacancies'_and_guest_anions'_sites": [{"what": "anion vacancy", "bonded_sites": ["Hf", "Hf", "Y"], "nearest_dopant_A": 2.0}], "effective_polar_frequency_per_cm": 329, "ions'_part_of_the_permittivity_33": {"linear": 16.9, "between fields of ±1 MV/cm": 16.9}, "with_the_ions_clamped": {"e33_C_per_m2": 0.64, "C33_GPa": 473}, "ions'_part_of_e33_C_per_m2": {"linear": -1.22, "between strains of ±0.5%": -1.23}}}, "tetragonal (P4₂/nmc)": {"orientation": "It has its fourfold axis along the film's normal.", "mean_static_permittivity": {"r²SCAN+rVV10": 39.0, "r²SCAN": 48.8, "PBEsol": 41.5, "LDA": 33.7}, "static_permittivity_normal_to_the_film": {"r²SCAN+rVV10": 18.7, "r²SCAN": 18.6, "PBEsol": 20.1, "LDA": 20.6}, "static_permittivity's_principal_values": {"r²SCAN+rVV10": [18.7, 47.5, 50.8], "r²SCAN": [18.6, 59.5, 68.4], "PBEsol": [20.1, 50.6, 53.7], "LDA": [20.5, 40.1, 40.4]}, "mean_optical_permittivity": {"r²SCAN+rVV10": 4.72, "r²SCAN": 4.69, "PBEsol": 5.13, "LDA": 5.17}, "gap_eV": {"r²SCAN+rVV10": 4.59, "r²SCAN": 4.6, "PBEsol": 4.08, "LDA": 4.12, "HSE06": 5.73}, "lattice_constants_A": {"r²SCAN+rVV10": [5.087, 4.883, 5.205], "r²SCAN": [5.103, 4.894, 5.232], "PBEsol": [5.084, 4.882, 5.197], "LDA": [5.038, 4.843, 5.133]}, "share_of_Hf_and_Zr_with_eight_bonds_of_those_that_vacancies_allow": {"r²SCAN+rVV10": 0.95, "r²SCAN": 0.95, "PBEsol": 0.99, "LDA": 0.99}, "what_explains_them_in_r²SCAN+rVV10": {"volume_per_cation_site_A3": 32.33, "density_g_per_cm3": 10.499, "by_element": {"Y": {"coordination": 7.6, "bond_A": 2.29, "bader_charge_e": 2.25, "mean_born_charge_e": 3.96, "shift_against_O_pm_per_MV_per_cm": 0.47}, "Hf": {"coordination": 6.7, "bond_A": 2.125, "bader_charge_e": 2.73, "mean_born_charge_e": 5.26, "shift_against_O_pm_per_MV_per_cm": 0.52}, "O": {"coordination": 3.4, "bond_A": 2.133, "bader_charge_e": -1.37, "mean_born_charge_e": -2.63}}, "mean_stress_in_the_plane_GPa": -9.9, "anions'_mean_tetragonal_shift_along_a_b_c_A": [0.05, 0.01, 0.23], "vacancies'_and_guest_anions'_sites": [{"what": "anion vacancy", "bonded_sites": ["Hf", "Hf", "Hf", "Hf"], "nearest_dopant_A": 4.1}], "effective_polar_frequency_per_cm": 215, "ions'_part_of_the_permittivity_33": {"linear": 14.1, "between fields of ±1 MV/cm": 14.1}}}, "monoclinic (P2₁/c)": {"orientation": "It has its long axis (when stress-free) along the film's normal and its twofold axis in the film's plane.", "mean_static_permittivity": {"r²SCAN+rVV10": 16.2, "r²SCAN": 16.5, "PBEsol": 17.1, "LDA": 16.4}, "static_permittivity_normal_to_the_film": {"r²SCAN+rVV10": 14.4, "r²SCAN": 14.6, "PBEsol": 15.0, "LDA": 14.3}, "static_permittivity's_principal_values": {"r²SCAN+rVV10": [14.1, 16.8, 17.8], "r²SCAN": [14.2, 17.2, 18.2], "PBEsol": [14.6, 17.7, 18.8], "LDA": [14.1, 17.0, 18.1]}, "mean_optical_permittivity": {"r²SCAN+rVV10": 4.58, "r²SCAN": 4.54, "PBEsol": 4.95, "LDA": 4.98}, "gap_eV": {"r²SCAN+rVV10": 3.98, "r²SCAN": 4.06, "PBEsol": 3.55, "LDA": 3.47, "HSE06": 5.1}, "lattice_constants_A": {"r²SCAN+rVV10": [5.087, 4.883, 5.391], "r²SCAN": [5.103, 4.894, 5.423], "PBEsol": [5.084, 4.882, 5.408], "LDA": [5.038, 4.843, 5.352]}, "what_explains_them_in_r²SCAN+rVV10": {"angles_deg": [97.6, 90.0, 90.0], "volume_per_cation_site_A3": 33.19, "density_g_per_cm3": 10.227, "by_element": {"Y": {"coordination": 6.1, "bond_A": 2.208, "bader_charge_e": 2.21, "mean_born_charge_e": 3.97, "shift_against_O_pm_per_MV_per_cm": 0.45}, "Hf": {"coordination": 6.5, "bond_A": 2.098, "bader_charge_e": 2.71, "mean_born_charge_e": 5.12, "shift_against_O_pm_per_MV_per_cm": 0.4}, "O": {"coordination": 3.4, "bond_A": 2.102, "bader_charge_e": -1.36, "mean_born_charge_e": -2.56}}, "mean_stress_in_the_plane_GPa": -14.5, "vacancies'_and_guest_anions'_sites": [{"what": "anion vacancy", "bonded_sites": ["Hf", "Hf", "Y"], "nearest_dopant_A": 2.0}], "effective_polar_frequency_per_cm": 365, "ions'_part_of_the_permittivity_33": {"linear": 10.0, "between fields of ±1 MV/cm": 10.0}}}}, "changes": {"from": "HfO2 with Y on 6.25% of the cation sites and compensating vacancies on 1.56% of the O sites, as a (001) film at 0% biaxial strain", "the polar phase's static permittivity normal to the film": {"r²SCAN+rVV10": -0.4, "r²SCAN": -0.8, "PBEsol": -0.5, "LDA": 0.0, "methods_agree_on_the_sign": "too close to tell"}, "the polar phase's e33, in C/m²": {"r²SCAN+rVV10": 0.76, "r²SCAN": 0.83, "PBEsol": 0.78, "LDA": 0.71, "methods_agree_on_the_sign": "yes"}, "the polar phase's d33 with its plane clamped, in pm/V": {"r²SCAN+rVV10": 2.07, "r²SCAN": 2.2, "PBEsol": 2.19, "LDA": 2.01, "methods_agree_on_the_sign": "yes"}, "the monoclinic phase's static permittivity normal to the film, with its long axis (when stress-free) along the film's normal and its twofold axis in the film's plane": {"r²SCAN+rVV10": -0.3, "r²SCAN": -0.5, "PBEsol": -0.3, "LDA": -0.3, "methods_agree_on_the_sign": "yes"}}, "r²SCAN+rVV10_structure_of_the_polar_phase": {"cell_A": [[10.175, 0.0, 0.0], [0.0, 9.767, 0.0], [0.015, 0.065, 10.357]], "fractional_positions": {"Y": "0.9870 0.9955 0.9952; 0.7629 0.4916 0.7416", "Hf": "0.9832 0.9893 0.5018; 0.0187 0.7570 0.7501; 0.0196 0.7600 0.2500; 0.9828 0.4889 0.9996; 0.9849 0.4876 0.4971; 0.0158 0.2604 0.7500; 0.0190 0.2613 0.2513; 0.7645 0.9839 0.7464; 0.7693 0.9927 0.2535; 0.7393 0.7679 0.0172; 0.7338 0.7604 0.4962; 0.7682 0.4896 0.2514; 0.7338 0.2598 0.0032; 0.7340 0.2563 0.4986; 0.4837 0.9908 0.9961; 0.4817 0.9926 0.4965; 0.4987 0.7648 0.7411; 0.5152 0.7605 0.2484; 0.4860 0.4883 0.0039; 0.4859 0.4862 0.5030; 0.5185 0.2564 0.7524; 0.5175 0.2598 0.2508; 0.2604 0.9922 0.7495; 0.2665 0.9908 0.2480; 0.2331 0.7583 0.0002; 0.2308 0.7583 0.4977; 0.2702 0.4865 0.7514; 0.2692 0.4900 0.2523; 0.2324 0.2632 0.0046; 0.2333 0.2593 0.5006", "O": "0.8606 0.8422 0.8721; 0.8775 0.8432 0.6249; 0.8731 0.8506 0.3772; 0.8769 0.8489 0.1340; 0.9334 0.5906 0.8219; 0.8171 0.5846 0.5461; 0.9400 0.5833 0.3094; 0.8098 0.5843 0.0595; 0.8756 0.3407 0.8786; 0.8808 0.3485 0.6224; 0.8708 0.3505 0.3751; 0.8801 0.3546 0.1276; 0.9341 0.0801 0.7929; 0.8093 0.0784 0.5615; 0.9369 0.0880 0.3208; 0.8098 0.0913 0.0780; 0.6191 0.8620 0.8712; 0.6243 0.8935 0.6235; 0.6187 0.8959 0.3750; 0.6287 0.9039 0.1263; 0.5807 0.6479 0.5925; 0.6869 0.6655 0.3133; 0.5682 0.6622 0.0677; 0.6190 0.3932 0.8786; 0.6261 0.3846 0.6204; 0.6219 0.3990 0.3752; 0.6304 0.3974 0.1279; 0.6807 0.1484 0.8284; 0.5649 0.1564 0.5710; 0.6837 0.1625 0.3202; 0.5598 0.1641 0.0676; 0.3648 0.8533 0.8725; 0.3748 0.8541 0.6196; 0.3688 0.8511 0.3723; 0.3835 0.8524 0.1211; 0.4522 0.5863 0.8212; 0.3238 0.5918 0.5736; 0.4379 0.5887 0.3235; 0.3181 0.5879 0.0702; 0.3720 0.3507 0.8762; 0.3806 0.3494 0.6268; 0.3731 0.3517 0.3780; 0.3794 0.3514 0.1282; 0.4359 0.0804 0.8126; 0.3129 0.0871 0.5674; 0.4363 0.0865 0.3166; 0.3155 0.0851 0.0633; 0.1222 0.8890 0.8681; 0.1288 0.8968 0.6224; 0.1204 0.8988 0.3753; 0.1367 0.8912 0.1284; 0.1913 0.6581 0.8158; 0.0670 0.6588 0.5683; 0.1870 0.6612 0.3200; 0.0623 0.6642 0.0644; 0.1226 0.3990 0.8765; 0.1326 0.3980 0.6276; 0.1235 0.3981 0.3761; 0.1313 0.4061 0.1277; 0.1813 0.1597 0.8257; 0.0639 0.1641 0.5650; 0.1889 0.1636 0.3188; 0.0700 0.1722 0.0784"}}, "notes_on_the_results": {"doubts": ["The methods disagree widely on the polar phase's e33, in C/m²: from -0.69 to -0.38."]}, "run_times": ["one phase's search with PET-MAD, and its r²SCAN+rVV10 relaxations in our DFT code, 3 runs (95 atoms): 756 to 1,658 s each on 4 vCPUs (AMD EPYC).", "one phase's search with PET-MAD, and its r²SCAN+rVV10 relaxations in our DFT code, 3 runs (95 atoms): 1,033 to 1,772 s each on 8 vCPUs (AMD EPYC).", "one phase's r²SCAN+rVV10 relaxations in our DFT code as a clamped film, with starts and steps from PET-MAD, 3 runs (95 atoms): 134 to 693 s each on 8 vCPUs (Intel Xeon).", "r²SCAN+rVV10 relaxations and responses to fields and strains, for 3 phases, in our DFT code (95 atoms): 4,447 s on 16 vCPUs (AMD EPYC).", "the phases relaxed again in r²SCAN, in our DFT code, with steps from PET-MAD (95 atoms): 557 s on 8 vCPUs (Intel Xeon).", "r²SCAN relaxations and responses to fields and strains, for 3 phases, in our DFT code (95 atoms): 1,900 s on 16 vCPUs (AMD EPYC).", "the phases relaxed again in PBEsol, in our DFT code, with steps from PET-MAD (95 atoms): 369 s on 8 vCPUs (Intel Xeon).", "PBEsol relaxations and responses to fields and strains, for 3 phases, in our DFT code (95 atoms): 3,911 s on 16 vCPUs (Intel Xeon).", "the phases relaxed again in LDA, in our DFT code, with steps from PET-MAD (95 atoms): 221 s on 8 vCPUs (Intel Xeon).", "LDA relaxations and responses to fields and strains, for 3 phases, in our DFT code (95 atoms): 1,731 s on 16 vCPUs (Intel Xeon).", "HSE06 single points in our DFT code, with a search for lower electronic states (95 atoms): 1,673 s on 16 vCPUs (AMD EPYC)."]}